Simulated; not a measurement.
{"material": "amorphous Zr₆₅Au₁₃Ni₁₂Si₁₀", "nominal_atomic_percent": {"Au": 13.0, "Ni": 12.0, "Si": 10.0, "Zr": 65.0}, "how_its_cells_were_made": "The learned potential PET-MAD-S 1.6 cooled 6 melts of about 100 atoms (starting temperature 2300 to 2700 K) at 25 to 30 K/ps, with its pressure corrected to DFT's, to 45% of their starting temperature, and then to 300 K in a few ps. VASP, in r²SCAN at one k-point, without spin, then relaxed each glass's atoms and volume at 0 K. So fast a quench leaves more disorder than a real glass has, and the composition may really crystallise or unmix.", "cells": 6, "density": {"method": "The volume that VASP's r²SCAN gave after the learned potential's quench.", "known_error": "Against 31 measured amorphous metals it was 3% high on average, and its root-mean-square error in a change was 9%.", "g_per_cm3": 7.9}, "resistivity": {"method": "Calculated by the Kubo–Greenwood formula, in r²SCAN without spin, by our plane-wave PAW DFT code, at 500 eV on a shifted 3×3×3 mesh. The formula's delta function is broadened to a half-width of 0.1 eV at 1/e of its height. The cells' conductivities are averaged over the axes and then over the cells. The structure is VASP's relaxed one, with no thermal motion, so the temperature enters only by the Fermi function. Spin–orbit coupling, localisation beyond the cell, and a real sample's impurities, voids and surfaces are left out.", "known_error": "It narrowly missed our bar on 93 measured amorphous metals with under 40% of Mn, Fe and Co. It was about 10% low on average, and the root-mean-square error of the logarithm was 26% (32% among films), against 53% for one constant. By a split made afterwards, the 71 that are based on transition metals give 21% against 28%, with 83% of clearly different pairs in the right order, where our bar is 85%. All ten that measure over 300 µΩ cm came out at 0.4 to 0.7 of that. Only one of the 93 held nitrogen, and none was a boride or phosphide of an early transition metal.", "numerical_tests": "In tests on other cells, a 4×4×4 mesh moved seven resistivities by −2 to +7%. In PBEsol, 200 atoms moved three glasses' by about 1%, and raised a better conductor's by 19%. Our own sum on VASP's matrix elements agreed within 3% in three cells, in r²SCAN and PBEsol.", "cautions": ["Some of these results are doubtful; see the notes after them."], "at_300_k_microohm_cm": 182.0, "its_standard_error_over_the_cells": 4.0, "by_cell_microohm_cm": {"1": 185.0, "2": 174.0, "3": 199.0, "4": 175.0, "5": 175.0, "6": 187.0}, "at_other_broadenings_microohm_cm": {"0.05 eV": 186.0, "0.2 eV": 177.0, "0.4 eV": 169.0}, "notes_on_the_results": {"cautions": ["In cells 1, 3 and 6, the program found no broadening at which the conductivity is level at 300 K.", "Among the checked alloys that were calculated at 100 to 200 µΩ cm, one constant did as well as this method (22%), so a small difference from another such alloy may not be real."]}}, "thermal_conductivity": {"method": "The electrons' part is from the same Kubo–Greenwood sums, in r²SCAN without spin, by our plane-wave PAW DFT code. The vibrations' part is by the harmonic theory of Allen and Feldman, in r²SCAN without spin, by our plane-wave PAW DFT code. That relaxed the atoms of cells 1 and 2 again, and found the force constants by perturbation theory, at 500 eV and Γ with the levels smeared by 0.2 eV. They were interpolated to 4×4×4 wavevectors, and the theory's delta function was given a standard deviation of 0.46 to 0.48 meV. The structure is frozen at every temperature. Anharmonicity and the long free paths of sound waves are left out.", "known_error": "It failed our check on 17 totals from laboratories, with a root-mean-square error of the logarithm of 44%, against 42% for a guess from one resistivity for all. Without one paper's three Fe–Sn films, whose values are indirect, those are 27 and 39%. By a split made afterwards, the seven non-magnetic ones, all bulk glasses of Zr or Pd, give 9 and 15%, but are too few to judge by. The electrons' part has the resistivity's error. In five non-magnetic glasses the vibrations' part was 0.4 to 0.8 of what the measured total leaves after the Wiedemann–Franz law. Only room temperature was compared.", "total_at_300_k_w_per_m_k": 4.53, "electrons_part_at_300_k_w_per_m_k": 4.06, "their_lorenz_number_v2_per_k2": 2.46e-08, "vibrations_part_at_300_k_w_per_m_k": 0.47, "total_by_temperature_w_per_m_k": {"100 K": 1.73, "150 K": 2.45, "200 K": 3.14, "250 K": 3.83, "300 K": 4.53, "400 K": 5.94, "500 K": 7.37, "600 K": 8.82}}, "thermopower": {"method": "The same Kubo–Greenwood sums, in r²SCAN without spin, by our plane-wave PAW DFT code.", "known_error": "It isn't converged in the mesh or the broadening, and halving or doubling that flipped its sign in about a third of 270 alloys. In three papers' nine glasses, eight of them based on Ca or Ga, its sign was right, and its root-mean-square error was 4 µV/K, against 6 for guessing zero. It didn't follow their changes with composition.", "at_300_k_microvolt_per_k": 4.7, "its_standard_error_over_the_cells": 0.9, "at_other_broadenings_microvolt_per_k": {"0.05 eV": 8.2, "0.2 eV": 1.9}}, "density_of_states": {"method": "Our sums over the same levels, in r²SCAN without spin, by our plane-wave PAW DFT code, each broadened by exp(−x²/s²) with s = 0.15 eV, and counting both spins.", "known_error": "It wasn't checked against measurements. A measured Sommerfeld coefficient is larger than the bare one, by the electrons' coupling to vibrations and spins.", "at_the_fermi_level_per_ev_and_atom": 0.89, "bare_sommerfeld_coefficient_mj_per_k2_and_mole_of_atoms": 2.1, "by_depth_below_the_fermi_level_per_ev_and_atom": {"0.5 eV": 1.05, "1 eV": 1.0, "1.5 eV": 0.89, "2 eV": 1.03, "2.5 eV": 1.27, "3 eV": 0.93, "3.5 eV": 0.53, "4 eV": 0.37, "4.5 eV": 0.27, "5 eV": 0.55, "5.5 eV": 1.54, "6 eV": 0.75, "6.5 eV": 0.15, "7 eV": 0.07, "7.5 eV": 0.01, "8 eV": 0.14}}, "thermodynamics": {"method": "Our harmonic sums over the modes of cells 1 and 2, in r²SCAN without spin, by our plane-wave PAW DFT code, at constant volume and with no part for electrons or spins.", "known_error": "They weren't checked against measurements. They leave out anharmonicity, expansion, the glass transition and the configurational entropy.", "heat_capacity_j_per_g_k": {"100 K": 0.18, "150 K": 0.218, "200 K": 0.235, "250 K": 0.245, "300 K": 0.25, "400 K": 0.256, "500 K": 0.258, "600 K": 0.26}, "vibrational_entropy_at_300_k_j_per_k_and_mole_of_atoms": 37.1, "zero_point_energy_mev_per_atom": 27.9}, "run_times": ["r²SCAN ground state and Kubo–Greenwood sums in our DFT code, 6 runs (98 to 102 atoms): 352 to 434 s each on 16 vCPUs (AMD EPYC).", "r²SCAN relaxation, perturbation theory and Allen–Feldman sums in our DFT code, 2 runs (98 to 102 atoms): 3,182 to 4,038 s each on 16 vCPUs (AMD EPYC)."]}